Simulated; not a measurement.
{"formula": "MgNi2Sn", "space_group": "Fm-3m", "property": "surface energy and work function", "of": {"face": "(1 0 0)", "termination": "half a plane of Ni, with MgSn at 1.53 Å beneath it as cut"}, "method": {"name": "r²SCAN on a slab", "program": "dft", "known_error": "In our r²SCAN tests, work functions were 0.2 eV too low on average and up to 0.7 (37 faces of 16 crystals), and five elements' mean surface energies within 21% of measurement; compounds' are untested."}, "notes": ["The slab has no spin, so any moment that Ni would take up at the face is left out.", "The surface stress is rough: in our test on one face of a metal, it went from 0.8 to 1.9 N/m with the mesh and the thickness.", "The cut leaves half of one plane on each side, and a face that ends in a whole plane can have very different values.", "The cut breaks 21.4 Mg–Ni (2.65 Å), 21.4 Ni–Ni (3.05 Å), 21.4 Ni–Sn (2.65 Å) and 10.7 Mg–Sn (3.05 Å) bonds per nm², for the two new faces together.", "The slab is bare and stoichiometric. A learned potential (PET-OMat) chose its cut and starting positions, from which r²SCAN relaxed it. A reconstruction may have been missed, and no other thickness was tried.", "The values leave out spin–orbit coupling."], "structure": {"cell": {"a": 6.11}, "sites": [["Mg", "4a", 0, 0, 0], ["Ni", "8c", 0.25, 0.25, 0.25], ["Sn", "4b", 0.5, 0.5, 0.5]], "relaxed_in": "r²SCAN", "starting_structure": "a measured one from the Crystallography Open Database", "slab": {"atoms": 40, "thickness_A": 15.3, "surface_cell": {"a": 4.32, "b": 8.64, "gamma": 90.0}}}, "values": {"surface_energy_J_per_m2": 1.68, "work_function_eV": 4.23, "tensile_surface_stress_averaged_over_directions_N_per_m": 0.2, "outer_atoms_move_out_from_slab_middle_A": {"Ni": -0.34}}, "ground_state": {"method": "r²SCAN", "program": "dft", "energy_above_hull_meV_per_atom": 14, "magnetic_order": "none"}, "notes_on_the_results": {"notes": ["Another cut of this face gives 1.69 J/m², as the mean of its two sides."]}, "run_times": {"this_property": ["The learned potential PET-OMat, first guess at the structure, which DFT may not use (4 atoms): 10 s on 4 vCPUs (AMD EPYC).", "The learned potential PET-OMat, screening and relaxations of candidate slabs, 3 runs (at most 112 atoms): from 28 s (1 face) to 71 s (8 faces) on 16 vCPUs, summing to 2.3 min.", "r²SCAN relaxation in a fixed cell (28 atoms, 54 k-points, cell with vacuum, 4 steps): 2.4 min on 4 vCPUs (Intel Xeon Platinum 8488C).", "r²SCAN single point, 3 runs: from 29 s (4 atoms, 3,211 k-points) to 96 s (28 atoms, 117 k-points, cell with vacuum) on 4 vCPUs, summing to 2.6 min.", "r²SCAN relaxation in a fixed cell, 4 runs (cell with vacuum): from 13 s (16 atoms, 81 k-points, 4 steps) to 46 s (40 atoms, 45 k-points, 4 steps) on 16 vCPUs (AMD EPYC), summing to 1.8 min.", "r²SCAN single point, 2 runs: 32 s (4 atoms, 3,718 k-points) and 42 s (16 atoms, 169 k-points, cell with vacuum) on 4 vCPUs (AMD EPYC).", "r²SCAN single point, 5 runs: from 22 s (20 atoms, 169 k-points, cell with vacuum) to 58 s (40 atoms, 91 k-points, cell with vacuum) on 16 vCPUs (AMD EPYC), summing to 3.4 min.", "Together these used 2.4 vCPU-hours.", "These runs were for 5 cuts of its faces together."]}}